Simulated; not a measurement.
{"formula": "Ba6Rh2AsI3", "space_group": "C2/m", "property": "effective masses", "method": {"name": "r²SCAN+rVV10 without spin–orbit coupling or phonons, as the bare bands' conductivity masses, averaged over each edge's carriers at 300 K", "program": "The DFT code and BoltzTraP2 26.3.1"}, "notes": ["A carrier's mass is the harmonic mean over directions.", "The distance to the next band is the least at one k-point, among the states within 0.1 eV of the edge.", "Coordinates of k are in the reciprocal axes of the conventional cell.", "The remaining notes are on the crystal's structure and ground state.", "In our tests on compounds of Rh, Ir, Pd, Pt or Au with oxygen or a halogen, the gap in r²SCAN+rVV10 was typically 30 to 50% narrower than HSE06's, which may itself be too wide."], "caution": "Some of these results are doubtful; see the notes after them.", "values": {"electron_mass_mₑ": 1.5, "electron_masses_by_direction_mₑ": {"at 5° from [101]": 0.72, "along b": 2.7, "at 10° from [10−1]": 3.4}, "electron_density_of_states_mass_mₑ": 2.8, "effective_density_of_conduction_states_at_300_K_per_cm3": 1.1e+20, "conduction_bottom_at": "zone-boundary point k = (0, 0, 0.5)", "distance_to_the_next_conduction_band_eV": 0.35, "hole_mass_mₑ": 3.5, "hole_masses_by_direction_mₑ": {"at 3° from a": 2.2, "along b": 2.6, "at 3° from the normal to the ab plane": 28}, "hole_density_of_states_mass_mₑ": 4.7, "effective_density_of_valence_states_at_300_K_per_cm3": 2.6e+20, "valence_top_at": "near k = (0.08, 0, −0.25)", "distance_to_the_next_valence_band_eV": 0.25}, "structure": {"cell": {"a": 8.019, "b": 13.888, "c": 8.698, "beta": 107.92}, "sites": [["Ba", "4i", 0.2796, 0, 0.804], ["Ba", "8j", 0.2381, 0.1725, 0.1973], ["Rh", "4g", 0, 0.333, 0], ["As", "2a", 0, 0, 0], ["I", "2d", 0, 0.5, 0.5], ["I", "4h", 0, 0.1636, 0.5]], "relaxed_in": "r²SCAN+rVV10", "starting_structure": "a calculated one from the Alexandria database"}, "ground_state": {"method": "r²SCAN+rVV10", "program": "dft", "energy_above_hull_meV_per_atom": 0, "magnetic_order": "none"}, "notes_on_the_results": {"notes": ["The valence band comes within 0.02 eV of its top at the zone-boundary point k = (0, 0, 0.5) too."], "on_the_method": {"known_error": "We have no test on bands as narrow as its holes', whose masses depend strongly on the functional, and whose real carriers often hop as small polarons."}}, "run_times": {"this_property": ["r²SCAN+rVV10 single point with band energies, 5 runs (12 atoms, 3×3×3 k-mesh): from 13 s (bands at 267 k-points) to 60 s (bands at 320 k-points) on 16 vCPUs, summing to 2.5 min.", "r²SCAN+rVV10 single point with band energies (12 atoms, 3×3×3 k-mesh, bands at 2 k-points): 24 s on 4 vCPUs (Intel Xeon).", "BoltzTraP2, band interpolation and Boltzmann transport (12 atoms, 9 bands, 539 irreducible k-points): 5 s on 4 vCPUs (AMD EPYC).", "Together these used 41 vCPU-minutes."]}}